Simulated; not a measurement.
{"formula": "La2Cu4Zn3Ga", "space_group": "P-4m2", "property": "relaxed structure and formation energy", "method": {"name": "r²SCAN", "program": "dft", "known_error": "On alloys and other crystals with few anions or none in our tests, it missed measured formation enthalpies by 0.05 eV per atom and volumes by 1.5% on average. Its competing phases and elements may have used any of our builds. Put on one zero, their energies agreed within 0.13 meV per atom in nine of ten, but about one magnetic run in fifty ended in another state."}, "notes": ["A learned potential took the relaxation's first steps, and DFT finished it. No distortion of lower symmetry was looked for, except any that an order of spins or orbitals brings, so the crystal may be unstable against one.", "The hull is built from a list of measured and predicted phases of these elements, in the same method. Most of those were relaxed by a learned potential and then loosely by DFT, which in a few left the potential's cell as it was.", "In our tests the cohesive energies of 22 transition metals missed by 0.4 eV per atom on average, and a compound carries its elements' errors in proportion.", "The states at the Fermi level are averaged over about 0.1 eV.", "A label such as Cu1 counts that element's sites, in the structure's order.", "The formation energy is relative to double hcp La, fcc Cu, hcp Zn and α-Ga.", "Our list of phases has no other structure of this formula, so none was compared."], "structure": {"cell": {"a": 4.376, "c": 9.489}, "sites": [["La", "2g", 0, 0.5, 0.2448], ["Cu", "1a", 0, 0, 0], ["Cu", "1b", 0.5, 0.5, 0], ["Cu", "2g", 0, 0.5, 0.6258], ["Zn", "1c", 0.5, 0.5, 0.5], ["Zn", "2g", 0, 0.5, 0.8825], ["Ga", "1d", 0, 0, 0.5]], "relaxed_in": "r²SCAN", "before_relaxation": {"source": "a calculated one from the Alexandria database", "space_group": "P-4m2", "cell": {"a": 4.423, "c": 9.539}, "sites": [["La", "2g", 0, 0.5, 0.2444], ["Cu", "1a", 0, 0, 0], ["Cu", "1b", 0.5, 0.5, 0], ["Cu", "2g", 0, 0.5, 0.625], ["Zn", "1c", 0.5, 0.5, 0.5], ["Zn", "2g", 0, 0.5, 0.8813], ["Ga", "1d", 0, 0, 0.5]]}}, "values": {"formation_energy_eV_per_atom": -0.296, "energy_above_hull_meV_per_atom": 53, "cohesive_energy_eV_per_atom": 3.37, "band_gap_eV": 0.0, "states_at_fermi_level_per_eV_per_atom": 0.59, "unenhanced_sommerfeld_coefficient_mJ_per_K2_per_mol_of_atoms": 1.38, "density_g_per_cm3": 7.29, "volume_Å3_per_atom": 18.17, "magnetic_order": "none", "dimensions_of_bonding": 3, "is_polar": false, "nearest_neighbours_Å": {"Cu–Zn": 2.44, "Cu–Ga": 2.49, "La–Cu": 3.19}, "neighbours": {"La": "8 Cu (4 at 3.19 and 4 at 3.33 Å), 7 Zn (2 at 3.26, 4 at 3.32 and 1 at 3.44 Å) and 2 Ga at 3.26 Å", "Cu1 and Cu2": "4 Zn at 2.46 Å, 4 Cu at 3.09 Å and 4 La at 3.19 Å", "Cu3": "3 Zn (1 at 2.44 and 2 at 2.49 Å), 2 Ga at 2.49 Å and 4 La at 3.33 Å", "Zn1": "4 Cu at 2.49 Å, 4 Ga at 3.09 Å and 4 La at 3.26 Å", "Zn2": "5 Cu (1 at 2.44 and 4 at 2.46 Å) and 5 La (4 at 3.32 and 1 at 3.44 Å)", "Ga": "4 Cu at 2.49 Å, 4 Zn at 3.09 Å and 4 La at 3.26 Å"}, "shortest_distances_of_other_pairs_Å": {"Zn–Zn": 3.81}, "lowest_mixture_of_other_formulas": [{"formula": "La2Cu5Zn5", "space_group": "Pmmm", "share_of_atoms": 0.48, "formation_energy_eV_per_atom": -0.285, "structure_is_from": "Alexandria"}, {"formula": "LaCu5Zn", "space_group": "Pnma", "share_of_atoms": 0.28, "formation_energy_eV_per_atom": -0.18, "structure_is_from": "Alexandria"}, {"formula": "LaZnGa", "space_group": "P6_3mc", "share_of_atoms": 0.18, "formation_energy_eV_per_atom": -0.627, "structure_is_by_analogy": true}, {"formula": "LaGa2", "space_group": "P6/mmm", "share_of_atoms": 0.06, "formation_energy_eV_per_atom": -0.819, "structure_is_from": "the Materials Project"}], "energy_above_that_mixture_meV_per_atom": 53}, "notes_on_the_results": {"notes": ["No lower state came from starting with parallel or opposed spins."]}, "run_times": {"relaxation_and_ground_state": ["The learned potential PET-MAD, first guess at the structure, which DFT may not use (10 atoms): 17 s on 4 vCPUs (AMD EPYC).", "r²SCAN single point, 8 runs (10 atoms): from 12 s (192 k-points, light settings) to 34 s (192 k-points, spin-polarised, light settings) on 4 vCPUs (AMD EPYC), summing to 3.2 min.", "r²SCAN single point, 4 runs (20 atoms, spin-polarised, light settings): from 21 s (98 k-points) to 30 s (96 k-points) on 16 vCPUs (AMD EPYC), summing to 96 s.", "r²SCAN relaxation (10 atoms, 216 k-points, 6 steps): 45 s on 4 vCPUs (AMD EPYC).", "r²SCAN single point with band energies (10 atoms, 294 k-points, bands at 126 k-points): 16 s on 16 vCPUs (AMD EPYC).", "Together these used 47 vCPU-minutes."]}}